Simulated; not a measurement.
{"property": "formation energy and charge levels of a defect in a 2D semiconductor or insulator", "host": "monolayer MoTe₂ (2H)", "formula": "MoTe2", "defect": "a vacancy on a site of Te beside a vacancy on a site of Te in the same plane of atoms", "symbol": "v_Te–v_Te", "series": ["Atoms on a site of Te, beside a vacancy on a site of Te in the same plane of atoms, in monolayer MoTe₂, with what is put in changing", "Monolayers with a vacancy on the site of an anion beside a vacancy on the site of an anion in the same plane of atoms, with the host changing"], "method": "Plane-wave PAW DFT in our DFT code, on a free-standing monolayer that repeats only in its plane, with no symmetry and no vibrations. r²SCAN+rVV10 made 125 rough relaxations in a cell of 36 sites at one k-point, from different sites, remade bonds, random moves and net spins, and from the lowest neutral shapes among 120 relaxations in the learned potential PET-MAD and in another. r²SCAN+rVV10 relaxed the lowest few at each charge in the main cell of 108 sites at Γ, and HSE06, which has no dispersion here, relaxed the lowest few of those, and each charge's shape at the next. r²SCAN+rVV10 also tried HSE06's lowest. rev-vdW-DF2 relaxed only r²SCAN+rVV10's lowest, or failing that HSE06's. Each of these three functionals has its own lattice, which is held. Forces were brought under 0.025 eV/Å. The charges from −2 to +2 were tried. The screened hybrid is a single point on HSE06's structure. It is r²SCAN with a share of exact exchange that follows the sheet's calculated screening, from 5% at short range to 100% at long range. Spin–orbit coupling is only in the values that name it, which are single points with any moment along the normal. Each listed charge's lowest state in the main cell was tested by our DFT code's search for lower electronic states. A charged cell is corrected to a lone defect by our own form of the dielectric-slab correction (after Komsa and others, Phys. Rev. X 4, 031044), with r²SCAN+rVV10's static polarisabilities and the far atoms' potentials.", "lab_check_and_known_error": "This kind missed its lab check for levels, sites and ionisation energies, and passed it for the type of doping. The levels were measured by tunnelling in Mo and W dichalcogenides on substrates, while these sheets are free, and are themselves uncertain by 0.1 to 0.35 eV. With spin–orbit shifts added, HSE06's one-electron levels missed 21 measured depths by 0.30 eV on average (14% of the gap, against a mark of 10%), mostly by being shallower, and ordered 87% of clearly different pairs rightly. Its charge transition levels missed 12 by 0.29 eV (15%), the screened hybrid's by 0.27 (14%), and both ordered only 55% rightly. HSE06 had the measured type of doping in 24 of 26 cases, and the site, shape or spin in 10 of 14, some of them measured on thicker crystals, and two hosts' ionisation energies missed by 3% on average. Before doubtful measurements were set aside those were 25 of 29, 10 of 15 and, for three hosts, 6%. No formation energy was checked against a measurement. In r²SCAN+rVV10, and mostly in Mo and W dichalcogenides, a cell about twice as large moved formation energies and levels by 0.02 eV on average (under 1% of the mean energy or gap), though a shallow carrier's can move by 0.2. In that functional VASP repeated 49 formation energies to 0.02 eV on average (0.7% of their mean size), and 99 levels to under 0.01 eV (0.3% of the gap). In 59 cases from across this kind, a search with three times the starts found an HSE06 state that was over 0.1 eV lower (4% of a typical gap) at 10 of 195 charges, by up to 0.85 eV, though at none in a Mo or W dichalcogenide.", "definitions": "A defect counts as named while its guests stay near their sites and no other atom leaves its own by most of a bond. Other defects of the same atoms, such as swaps, weren't searched in full. Charge transition levels are thermodynamic, between the lowest shapes and spins found at each charge, and include the weakly screened energy of charging a sheet in vacuum. Of the band gaps, only the screened hybrid's and G₀W₀'s have that energy too, so a level just beyond another method's edge (a negative depth) can be inside a free sheet's gap. The screened hybrid's depths can be a few tenths of an eV too large, as its gap is mostly wider than G₀W₀'s and lacks spin–orbit coupling. A substrate or a dielectric would narrow the gap, and make donors and acceptors shallower. A carrier spreads over the cell if its mean weight on the outer half of the atoms is over 60% of that on all. A charge that is only such a carrier isn't counted, and a method that doesn't hold a charge has no value for its levels. A defect that is positive at mid-gap acts as a donor, and one that is negative as an acceptor, while a neutral one may still be a deep trap. There two charges are given where a level lies within 0.1 eV, and a neutral defect's spread carrier counts as given up. The screening length is 2π times the in-plane polarisability. One-electron levels are Kohn–Sham eigenvalues above that method's valence band, aligned by the far atoms with no charge correction. They're among the ten bands on either side of the last filled one, less those that spread over the cell. Without spin or spin–orbit coupling each holds two electrons. HSE06's solid reservoirs have r²SCAN+rVV10's cells, which are scaled to its own minimum unless they hold layers, chains or molecules. In a limit that is rich in one of the host's elements, the monolayer sets the other's, and no further compound is considered. A method in which the monolayer is unstable against its elements has no such limits. Heights count from the bent sheet, and nearest atoms are in Å from the defect's middle, with z along the normal. Moments are Hirshfeld's. A small v is a vacancy.", "notes": ["v_Te–v_Te(-1) is counted, in r²SCAN+rVV10 and the runs that start from it, with a net spin of 1 μB.", "v_Te–v_Te(-1) has another spin within 0.05 eV in HSE06, so its spin is undecided.", "v_Te–v_Te(-1) has opposed moments in HSE06, which favours them, so it may be a broken-symmetry stand-in for the true spin state. Its largest moment is 1.4 μB there, and 1.0 in r²SCAN+rVV10.", "v_Te–v_Te(-1) ended with other moments in rev-vdW-DF2 than it started with.", "v_Te–v_Te(-2) is counted, in r²SCAN+rVV10 and the runs that start from it, with a net spin of 2 μB.", "v_Te–v_Te(-2) has another spin within 0.05 eV in HSE06, so its spin is undecided.", "In HSE06 the level to the charge +2 lies well inside the valence band, and isn't listed.", "In HSE06 the charge +1 is stable over less than 0.15 eV, which is within the method's error.", "In HSE06 and the screened hybrid the charge -2 is stable over less than 0.15 eV, which is within the method's error."], "host_values": {"lattice_constants_Å": {"HSE06": [3.512], "r²SCAN+rVV10": [3.54], "rev-vdW-DF2": [3.538]}, "bonds_in_HSE06_Å": {"Mo–Te": [2.7]}, "band_gap_eV": {"HSE06": 1.57, "screened hybrid": 1.9, "r²SCAN+rVV10": 1.17, "rev-vdW-DF2": 1.11, "r²SCAN+rVV10 with spin–orbit coupling": 1.04, "G₀W₀ from r²SCAN, on HSE06's structure": 1.67}, "valence_band_from_the_vacuum_eV": {"HSE06": -5.22, "screened hybrid": -5.4, "r²SCAN+rVV10": -5.08, "rev-vdW-DF2": -5.08, "r²SCAN+rVV10 with spin–orbit coupling": -4.95}, "static_screening_length_in_r²SCAN+rVV10_Å": 67.6, "carriers_trapped_by_the_perfect_sheet": {"about": "In the same cells and methods, the sheet with no defect was searched for a pair of holes or of electrons that traps itself, from joined atoms and broken bonds, and in HSE06 for a single carrier, from a few distortions. A positive depth means that they are lower trapped than in the band, and a negative one that the state is metastable. No barrier to trapping was calculated, and none of this was checked against a measurement.", "states": [{"carriers": "an electron", "structure_in_HSE06": "No bond is made or broken. The largest moment is 0.78 μB, on Mo.", "transition": "(0/-1)", "below_the_conduction_band_eV": {"HSE06": -0.06, "screened hybrid": 0.02}}, {"carriers": "two electrons", "structure_in_HSE06": "No bond is made or broken. The largest moment is 0.80 μB, on Mo.", "transition": "(0/-2)", "below_the_conduction_band_eV": {"HSE06": -0.33, "screened hybrid": -0.24}}]}, "formation_energy_eV_per_formula_unit": {"HSE06": -1.0, "r²SCAN+rVV10": -0.66, "rev-vdW-DF2": -0.53}}, "formation_energy_when_neutral_eV": {"from solid Te (P3_121)": {"HSE06": 5.1, "r²SCAN+rVV10": 4.99, "rev-vdW-DF2": 4.64}, "Mo-rich": {"HSE06": 4.1, "r²SCAN+rVV10": 4.32, "rev-vdW-DF2": 4.11}, "Te-rich": {"HSE06": 5.1, "r²SCAN+rVV10": 4.99, "rev-vdW-DF2": 4.64}}, "energy_to_part_it_into_its_two_neutral_defects_eV": {"HSE06": 0.16, "r²SCAN+rVV10": 0.2, "rev-vdW-DF2": 0.18}, "charge_with_the_Fermi_level_at_mid_gap": {"HSE06": "0 or -1", "screened hybrid": "0 or -1", "r²SCAN+rVV10": "0 or -1", "rev-vdW-DF2": "0"}, "charges_stable_within_the_gap": {"HSE06": [1, 0, -1, -2], "screened hybrid": [1, 0, -1, -2]}, "charge_transition_levels": [{"transition": "(+1/0)", "from_the_vacuum_eV": {"HSE06": -5.18, "screened hybrid": -5.16, "r²SCAN+rVV10": -5.19, "rev-vdW-DF2": -5.27, "r²SCAN+rVV10 with spin–orbit coupling": -5.15}, "above_the_valence_band_eV": {"HSE06": 0.04, "screened hybrid": 0.24, "r²SCAN+rVV10": -0.12, "rev-vdW-DF2": -0.19, "r²SCAN+rVV10 with spin–orbit coupling": -0.2}, "below_the_conduction_band_eV": {"HSE06": 1.53, "screened hybrid": 1.66, "r²SCAN+rVV10": 1.29, "rev-vdW-DF2": 1.3, "r²SCAN+rVV10 with spin–orbit coupling": 1.24}}, {"transition": "(0/-1)", "caution": "Some of these results are doubtful; see the notes after them.", "from_the_vacuum_eV": {"HSE06": -4.48, "screened hybrid": -4.35, "r²SCAN+rVV10": -4.39, "rev-vdW-DF2": -4.21, "r²SCAN+rVV10 with spin–orbit coupling": -4.38}, "above_the_valence_band_eV": {"HSE06": 0.74, "screened hybrid": 1.05, "r²SCAN+rVV10": 0.68, "rev-vdW-DF2": 0.87, "r²SCAN+rVV10 with spin–orbit coupling": 0.57}, "below_the_conduction_band_eV": {"HSE06": 0.83, "screened hybrid": 0.85, "r²SCAN+rVV10": 0.49, "rev-vdW-DF2": 0.24, "r²SCAN+rVV10 with spin–orbit coupling": 0.47}, "notes_on_the_results": {"caution": ["At the charge -1, r²SCAN+rVV10 has another shape or spin than HSE06, and rev-vdW-DF2 starts from that."]}}, {"transition": "(-1/-2)", "caution": "Some of these results are doubtful; see the notes after them.", "from_the_vacuum_eV": {"HSE06": -3.74, "screened hybrid": -3.71, "r²SCAN+rVV10": -3.71, "rev-vdW-DF2": -3.68, "r²SCAN+rVV10 with spin–orbit coupling": -3.69}, "above_the_valence_band_eV": {"HSE06": 1.48, "screened hybrid": 1.69, "r²SCAN+rVV10": 1.36, "rev-vdW-DF2": 1.4, "r²SCAN+rVV10 with spin–orbit coupling": 1.25}, "below_the_conduction_band_eV": {"HSE06": 0.09, "screened hybrid": 0.21, "r²SCAN+rVV10": -0.19, "rev-vdW-DF2": -0.29, "r²SCAN+rVV10 with spin–orbit coupling": -0.21}, "notes_on_the_results": {"caution": ["In HSE06 and the screened hybrid the perfect sheet's own level for trapped electrons is deeper than this one or within 0.2 eV of it, so in this step the defect holds them little better, if at all. At the charge -1, r²SCAN+rVV10 has another shape or spin than HSE06, and rev-vdW-DF2 starts from that. At the charge -2, r²SCAN+rVV10 has another shape or spin than HSE06, and rev-vdW-DF2 starts from that."]}}], "agreement_of_the_methods": "HSE06, r²SCAN+rVV10 and rev-vdW-DF2 agree on the sign of the formation energy from the elements, and span 0.46 eV, or 9% of the largest. HSE06, screened hybrid, r²SCAN+rVV10 and rev-vdW-DF2 agree on its charge at mid-gap, though a level lies close to there. From the vacuum, the 4 functionals' (+1/0) levels span 0.11 eV, or 7% of HSE06's gap. From the vacuum, the 4 functionals' (0/-1) levels span 0.27 eV, or 17% of HSE06's gap. From the vacuum, the 4 functionals' (-1/-2) levels span 0.06 eV, or 4% of HSE06's gap.", "states": [{"charge": 1, "method": "HSE06", "net_spin_μB": 1, "structure": "One Te lies 0.11 Å beyond the sheet's outer plane of atoms, in a hollow, with 3 Mo at 2.67, 2.70 and 2.77 Å. A site of Te is empty, and around it Mo–Mo is 3.00, 3.22 and 3.55 Å, against 3.51 Å in the perfect sheet. A site of Te is empty, and around it Mo–Mo is 2.93, 3.22 and 3.39 Å, against 3.51 Å in the perfect sheet. A site of Te is empty, and around it Mo–Mo is 3.39 and 3.67 (×2) Å, against 3.51 Å in the perfect sheet. Of the host's atoms, these have drawn together: Mo–Mo from 3.51 to 2.93 Å and Mo–Mo from 3.51 to 3.00 Å. The sheet bends by 0.2 Å across the cell.", "largest_moments_μB": ["Mo 0.91", "Mo 0.19", "Mo 0.16", "Mo -0.13", "Mo -0.07", "Mo 0.06", "Mo 0.05"], "Bader_charges_e": ["Te -0.38"], "one_electron_levels_in_the_gap_eV": {"HSE06": ["0.71: up, empty, 68% on Mo, 32% on Te", "0.83: up, empty, 69% on Mo, 31% on Te", "1.08: up, empty, 77% on Mo, 23% on Te", "0.67: down, empty, 72% on Mo, 28% on Te", "0.95: down, empty, 71% on Mo, 29% on Te", "1.07: down, empty, 70% on Mo, 30% on Te", "1.34: down, empty, 74% on Mo, 26% on Te"], "r²SCAN+rVV10 with spin–orbit coupling": ["0.21: empty", "0.29: empty", "0.38: empty", "0.49: empty", "0.60 (×2): empty", "0.75: empty"]}, "charge_correction_eV": 0.63, "nearest_atoms": ["Te 0.08 0.06 1.71", "Mo 1.45 -1.11 -0.27", "Mo -0.25 1.83 -0.30", "Mo 3.41 1.97 -0.11", "Mo -1.53 -0.81 -0.37", "Mo -3.46 1.98 -0.23", "Mo 0.02 -3.99 -0.24", "Te -3.18 -1.86 1.56", "Te -0.09 3.74 1.61", "Te 3.20 -1.95 1.63", "Te -5.13 1.02 1.68", "Te 1.67 -4.96 1.69", "Te -1.70 -4.98 1.65", "Te 5.11 0.99 1.75", "Te -3.47 3.93 1.66", "Te 3.41 3.94 1.75", "Te 1.68 0.96 -1.96", "Te -0.08 -2.10 -2.18", "Te -1.88 1.03 -2.21"], "next_states_found": [{"higher_by_eV": {"HSE06": 0.05}, "net_spin_μB": 3, "structure": "One Te lies 0.15 Å beyond the sheet's outer plane of atoms, in a hollow, with 3 Mo at 2.67 (×2) and 2.74 Å. A site of Te is empty, and around it Mo–Mo is 2.96, 3.18 and 3.52 Å, against 3.51 Å in the perfect sheet. A site of Te is empty, and around it Mo–Mo is 2.92, 3.17 and 3.37 Å, against 3.51 Å in the perfect sheet. A site of Te is empty, and around it Mo–Mo is 3.27 and 3.83 (×2) Å, against 3.51 Å in the perfect sheet. Of the host's atoms, these have drawn together: Mo–Mo from 3.51 to 2.92 Å and Mo–Mo from 3.51 to 2.96 Å. The sheet bends by 0.2 Å across the cell."}]}, {"charge": 0, "method": "HSE06", "net_spin_μB": 0, "structure": "A site of Te is empty, and around it Mo–Mo is 3.10, 3.17 and 3.38 Å, against 3.51 Å in the perfect sheet. A site of Te is empty, and around it Mo–Mo is 3.10, 3.17 and 3.38 Å, against 3.51 Å in the perfect sheet. The two sites are 3.51 Å apart, in one plane of atoms. Of the host's atoms, these have drawn together: Mo–Mo from 3.51 to 3.10 Å (×2). The sheet bends by 0.2 Å across the cell.", "one_electron_levels_in_the_gap_eV": {"HSE06": ["1.13: empty, 72% on Mo, 28% on Te", "1.27: empty, 73% on Mo, 27% on Te", "1.48: empty, 74% on Mo, 26% on Te"], "r²SCAN+rVV10 with spin–orbit coupling": ["0.65 (×2): empty", "0.77 (×2): empty", "0.95 (×2): empty"]}, "nearest_atoms": ["Mo 0.90 -3.37 -0.21", "Mo -2.47 2.47 -0.21", "Mo 2.41 -0.59 -0.29", "Mo 0.70 2.38 -0.29", "Mo -0.68 -0.39 -0.38", "Te 2.20 1.27 1.62", "Te -2.26 -1.31 1.58", "Te 0.79 4.35 1.61", "Te 4.16 -1.49 1.61", "Te -0.77 -4.41 1.67", "Te -4.20 1.54 1.67", "Te 2.57 -4.43 1.66", "Te -2.55 4.44 1.66", "Te -0.93 1.51 -2.19", "Te 0.84 -1.56 -2.19"], "next_states_found": [{"higher_by_eV": {"HSE06": 0.06}, "net_spin_μB": 0, "structure": "One Te lies 0.13 Å beyond the sheet's outer plane of atoms, in a hollow, with 3 Mo at 2.67 (×2) and 2.75 Å. A site of Te is empty, and around it Mo–Mo is 3.34 and 3.73 (×2) Å, against 3.51 Å in the perfect sheet. A site of Te is empty, and around it Mo–Mo is 2.94, 3.20 and 3.44 Å, against 3.51 Å in the perfect sheet. A site of Te is empty, and around it Mo–Mo is 2.94, 3.20 and 3.50 Å, against 3.51 Å in the perfect sheet. Of the host's atoms, these have drawn together: Mo–Mo from 3.51 to 2.94 Å (×2). The sheet bends by 0.2 Å across the cell. Its moments are opposed (a broken-symmetry state), so this isn't a true gap between multiplets."}, {"higher_by_eV": {"HSE06": 0.09}, "net_spin_μB": 2, "structure": "One Te lies 0.12 Å beyond the sheet's outer plane of atoms, in a hollow, with 3 Mo at 2.67, 2.69 and 2.75 Å. A site of Te is empty, and around it Mo–Mo is 3.35 and 3.75 (×2) Å, against 3.51 Å in the perfect sheet. A site of Te is empty, and around it Mo–Mo is 2.92, 3.21 and 3.38 Å, against 3.51 Å in the perfect sheet. A site of Te is empty, and around it Mo–Mo is 3.00, 3.21 and 3.56 Å, against 3.51 Å in the perfect sheet. Of the host's atoms, these have drawn together: Mo–Mo from 3.51 to 2.92 Å and Mo–Mo from 3.51 to 3.00 Å. The sheet bends by 0.2 Å across the cell."}]}, {"charge": -1, "method": "HSE06", "net_spin_μB": 3, "structure": "One Te lies 0.13 Å beyond the sheet's outer plane of atoms, in a hollow, with 3 Mo at 2.68 (×2) and 2.73 Å. A site of Te is empty, and around it Mo–Mo is 3.36 and 3.75 (×2) Å, against 3.51 Å in the perfect sheet. A site of Te is empty, and around it Mo–Mo is 2.93, 3.27 and 3.53 Å, against 3.51 Å in the perfect sheet. A site of Te is empty, and around it Mo–Mo is 2.92, 3.27 and 3.53 Å, against 3.51 Å in the perfect sheet. Of the host's atoms, these have drawn together: Mo–Mo from 3.51 to 2.92 Å and Mo–Mo from 3.51 to 2.93 Å. The sheet bends by 0.2 Å across the cell.", "largest_moments_μB": ["Mo 1.35", "Mo 1.12", "Mo 1.12", "Mo -0.32", "Mo -0.32", "Mo 0.22", "Mo 0.09"], "Bader_charges_e": ["Te -0.42"], "one_electron_levels_in_the_gap_eV": {"HSE06": ["0.13: up, filled, 64% on Mo, 36% on Te", "0.19: up, filled, 61% on Mo, 39% on Te", "1.13: up, empty, 75% on Mo, 25% on Te", "0.04: down, filled, 76% on Mo, 24% on Te", "0.14: down, filled, 75% on Mo, 25% on Te", "0.95: down, empty, 74% on Mo, 26% on Te", "1.32: down, empty, 70% on Mo, 30% on Te", "1.45: down, empty, 68% on Mo, 32% on Te"], "r²SCAN+rVV10 with spin–orbit coupling": ["0.05: filled", "0.10: filled", "0.15: filled", "0.61 (×2): empty", "0.83: empty", "0.86: empty", "1.03: empty"]}, "charge_correction_eV": 0.65, "nearest_atoms": ["Te 0.00 -0.05 1.73", "Mo -1.68 -0.70 -0.26", "Mo 1.68 -0.70 -0.26", "Mo 0.00 1.69 -0.37", "Mo 0.00 -4.05 -0.16", "Mo -3.52 2.01 -0.27", "Mo 3.52 2.01 -0.27", "Te 0.00 3.69 1.54", "Te 3.29 -1.83 1.62", "Te -3.29 -1.83 1.62", "Te -3.46 3.93 1.65", "Te 3.46 3.94 1.65", "Te -5.14 1.03 1.67", "Te 5.14 1.03 1.67", "Te -1.71 -4.94 1.74", "Te 1.71 -4.94 1.74", "Te 0.00 -1.96 -1.93", "Te -1.82 1.10 -2.19", "Te 1.82 1.10 -2.19"], "next_states_found": [{"higher_by_eV": {"HSE06": 0.0}, "net_spin_μB": 1, "structure": "One Te lies 0.13 Å beyond the sheet's outer plane of atoms, in a hollow, with 3 Mo at 2.67 (×2) and 2.74 Å. A site of Te is empty, and around it Mo–Mo is 3.35 and 3.75 (×2) Å, against 3.51 Å in the perfect sheet. A site of Te is empty, and around it Mo–Mo is 2.93, 3.24 and 3.52 Å, against 3.51 Å in the perfect sheet. A site of Te is empty, and around it Mo–Mo is 2.91, 3.22 and 3.49 Å, against 3.51 Å in the perfect sheet. Of the host's atoms, these have drawn together: Mo–Mo from 3.51 to 2.91 Å and Mo–Mo from 3.51 to 2.93 Å. The sheet bends by 0.2 Å across the cell. Its moments are opposed (a broken-symmetry state), so this isn't a true gap between multiplets."}, {"higher_by_eV": {"HSE06": 0.05}, "net_spin_μB": 5, "structure": "One Te lies 0.15 Å beyond the sheet's outer plane of atoms, in a hollow, with 3 Mo at 2.68 Å. A site of Te is empty, and around it Mo–Mo is 3.00 and 3.53 (×2) Å, against 3.51 Å in the perfect sheet. A site of Te is empty, and around it Mo–Mo is 3.00 and 3.53 (×2) Å, against 3.51 Å in the perfect sheet. A site of Te is empty, and around it Mo–Mo is 3.00 and 3.54 (×2) Å, against 3.51 Å in the perfect sheet. Of the host's atoms, these have drawn together: Mo–Mo from 3.51 to 3.00 Å (×3). The sheet bends by 0.2 Å across the cell."}]}, {"charge": -2, "method": "HSE06", "net_spin_μB": 4, "structure": "One Te lies 0.14 Å beyond the sheet's outer plane of atoms, in a hollow, with 3 Mo at 2.67 and 2.70 (×2) Å. A site of Te is empty, and around it Mo–Mo is 3.11, 3.53 and 3.64 Å, against 3.51 Å in the perfect sheet. A site of Te is empty, and around it Mo–Mo is 2.88 and 3.45 (×2) Å, against 3.51 Å in the perfect sheet. A site of Te is empty, and around it Mo–Mo is 3.09, 3.52 and 3.63 Å, against 3.51 Å in the perfect sheet. Of the host's atoms, these have drawn together: Mo–Mo from 3.51 to 2.88 Å, Mo–Mo from 3.51 to 3.09 Å and Mo–Mo from 3.51 to 3.11 Å. The sheet bends by 0.2 Å across the cell.", "largest_moments_μB": ["Mo 1.30", "Mo 1.28", "Mo 1.27", "Mo 0.34", "Mo -0.20", "Mo -0.20", "Mo -0.11"], "Bader_charges_e": ["Te -0.45"], "one_electron_levels_in_the_gap_eV": {"HSE06": ["0.14: up, filled, 65% on Mo, 35% on Te", "0.18: up, filled, 64% on Mo, 36% on Te", "0.23: up, filled, 70% on Mo, 30% on Te", "0.34: up, filled, 72% on Mo, 28% on Te", "0.38: down, filled, 76% on Mo, 24% on Te", "1.24 (×2): down, empty, 73% on Mo, 27% on Te"], "r²SCAN+rVV10 with spin–orbit coupling": ["0.00: filled", "0.09: filled", "0.17 (×2): filled", "0.29: filled", "0.33: filled", "0.90: empty", "0.94 (×2): empty"]}, "charge_correction_eV": 2.6, "nearest_atoms": ["Te 0.03 -0.02 1.72", "Mo 1.55 -0.88 -0.29", "Mo -1.55 -0.77 -0.33", "Mo -0.10 1.73 -0.34", "Mo -0.01 -4.06 -0.22", "Mo 3.51 2.04 -0.22", "Mo -3.54 2.04 -0.27", "Te -0.03 3.71 1.54", "Te -3.23 -1.83 1.55", "Te 3.25 -1.87 1.58", "Te -1.70 -4.95 1.70", "Te -5.15 1.02 1.66", "Te -3.46 3.95 1.66", "Te 3.44 3.95 1.70", "Te 5.13 1.02 1.70", "Te 1.69 -4.95 1.70", "Te -0.02 -2.05 -2.07", "Te 1.77 1.05 -2.08", "Te -1.86 1.08 -2.19"], "next_states_found": [{"higher_by_eV": {"HSE06": 0.0}, "net_spin_μB": 2, "structure": "One Te lies 0.12 Å beyond the sheet's outer plane of atoms, in a hollow, with 3 Mo at 2.68 (×2) and 2.71 Å. A site of Te is empty, and around it Mo–Mo is 3.16 and 3.59 (×2) Å, against 3.51 Å in the perfect sheet. A site of Te is empty, and around it Mo–Mo is 2.97, 3.44 and 3.54 Å, against 3.51 Å in the perfect sheet. A site of Te is empty, and around it Mo–Mo is 2.96, 3.44 and 3.53 Å, against 3.51 Å in the perfect sheet. Of the host's atoms, these have drawn together: Mo–Mo from 3.51 to 2.96 Å, Mo–Mo from 3.51 to 2.97 Å and Mo–Mo from 3.51 to 3.16 Å. The sheet bends by 0.2 Å across the cell. Its moments are opposed (a broken-symmetry state), so this isn't a true gap between multiplets."}, {"higher_by_eV": {"HSE06": 0.25}, "net_spin_μB": 0, "structure": "A site of Te is empty, and around it Mo–Mo is 2.84, 3.03 and 3.54 Å, against 3.51 Å in the perfect sheet. A site of Te is empty, and around it Mo–Mo is 2.84, 3.03 and 3.54 Å, against 3.51 Å in the perfect sheet. The two sites are 3.52 Å apart, in one plane of atoms. Of the host's atoms, these have drawn together: Mo–Mo from 3.51 to 2.84 Å (×2), Mo–Mo from 3.51 to 3.03 Å (×2) and Mo–Te from 4.43 to 3.04 Å. The sheet bends by 0.2 Å across the cell."}]}], "lowest_neutral_shapes_of_the_search": [{"method": "r²SCAN+rVV10, roughly, in the small cell", "above_the_lowest_eV": 0.0, "net_spin_μB": 0, "structure": "A site of Te is empty, and around it Mo–Mo is 3.20, 3.22 and 3.42 Å, against 3.54 Å in the perfect sheet. A site of Te is empty, and around it Mo–Mo is 3.20, 3.22 and 3.42 Å, against 3.54 Å in the perfect sheet. The two sites are 3.53 Å apart, in one plane of atoms."}, {"method": "r²SCAN+rVV10, roughly, in the small cell", "above_the_lowest_eV": 0.08, "net_spin_μB": 2, "structure": "One Te lies 0.19 Å beyond the sheet's outer plane of atoms, in a hollow, with 3 Mo at 2.70, 2.73 and 2.76 Å. A site of Te is empty, and around it Mo–Mo is 3.42, 3.99 and 4.17 Å, against 3.54 Å in the perfect sheet. A site of Te is empty, and around it Mo–Mo is 2.89, 2.99 and 3.43 Å, against 3.54 Å in the perfect sheet. A site of Te is empty, and around it Mo–Mo is 2.99, 3.17 and 3.43 Å, against 3.54 Å in the perfect sheet. Of the host's atoms, these have drawn together: Mo–Mo from 3.54 to 2.89 Å, Mo–Mo from 3.54 to 2.99 Å (×2) and Mo–Mo from 3.54 to 3.17 Å."}, {"method": "r²SCAN+rVV10, roughly, in the small cell", "above_the_lowest_eV": 0.2, "net_spin_μB": 0, "structure": "One Te lies 0.18 Å beyond the sheet's outer plane of atoms, in a hollow, with 3 Mo at 2.70, 2.72 and 2.78 Å. A site of Te is empty, and around it Mo–Mo is 2.95, 3.07 and 3.46 Å, against 3.54 Å in the perfect sheet. A site of Te is empty, and around it Mo–Mo is 3.46, 3.82 and 3.91 Å, against 3.54 Å in the perfect sheet. A site of Te is empty, and around it Mo–Mo is 2.98, 3.20 and 3.50 Å, against 3.54 Å in the perfect sheet. Of the host's atoms, these have drawn together: Mo–Mo from 3.54 to 2.95 Å, Mo–Mo from 3.54 to 2.98 Å and Mo–Mo from 3.54 to 3.07 Å."}, {"method": "r²SCAN+rVV10, roughly, in the small cell", "above_the_lowest_eV": 0.3, "net_spin_μB": 2, "structure": "A site of Te is empty, and around it Mo–Mo is 3.00, 3.37 and 3.62 Å, against 3.54 Å in the perfect sheet. A site of Te is empty, and around it Mo–Mo is 2.98, 3.35 and 3.56 Å, against 3.54 Å in the perfect sheet. The two sites are 3.53 Å apart, in one plane of atoms. Of the host's atoms, these have drawn together: Mo–Mo from 3.54 to 2.98 Å and Mo–Mo from 3.54 to 3.00 Å."}], "run_times": ["r²SCAN+rVV10 single point in our DFT code (36 atoms): 14 s on 4 vCPUs (AMD EPYC).", "r²SCAN+rVV10 rough relaxations of the search, up to eight in turn, in our DFT code, 28 runs (34 atoms): 22 to 1,011 s each on 4 vCPUs (AMD EPYC, Intel Xeon).", "relaxations with a learned potential, and not DFT (34 atoms): 12 s on one shared H100.", "relaxations with the learned potential PET-MAD, and not DFT (34 atoms): 79 s on 16 vCPUs (AMD EPYC).", "r²SCAN+rVV10 single point in our DFT code, 7 runs (106 to 108 atoms): 43 to 243 s each on 16 vCPUs (AMD EPYC, Intel Xeon).", "r²SCAN+rVV10 relaxation in our DFT code, 26 runs (106 atoms): 72 to 955 s each on 16 vCPUs (AMD EPYC, Intel Xeon).", "HSE06 single point in our DFT code (108 atoms): 14 s on one H100.", "HSE06 relaxation in our DFT code, 16 runs (106 atoms): 13 to 39 s each on one H200.", "HSE06 relaxation in our DFT code, 12 runs (106 atoms): 19 to 66 s each on one H100.", "HSE06 search for a lower electronic state in our DFT code, 3 runs (106 atoms): 66 to 174 s each on one H100.", "r²SCAN+rVV10 search for a lower electronic state in our DFT code, 7 runs (106 atoms): 331 to 749 s each on 16 vCPUs (AMD EPYC, Intel Xeon).", "screened hybrid single point in our DFT code (108 atoms): 31 s on one H200.", "screened hybrid single point with a search for a lower electronic state in our DFT code (106 atoms): 54 s on one H100.", "rev-vdW-DF2 single point in our DFT code (108 atoms): 26 s on 16 vCPUs (AMD EPYC).", "rev-vdW-DF2 relaxation with a search for a lower electronic state in our DFT code, 5 runs (106 atoms): 73 to 403 s each on 16 vCPUs (AMD EPYC).", "r²SCAN+rVV10 spin–orbit single point in our DFT code (108 atoms): 15 s on one H200.", "r²SCAN+rVV10 spin–orbit single point with a search for a lower electronic state in our DFT code (106 atoms): 40 s on one H100.", "screened hybrid single point with a search for a lower electronic state in our DFT code, 4 runs (106 atoms): 45 to 151 s each on one H200.", "r²SCAN+rVV10 spin–orbit single point with a search for a lower electronic state in our DFT code, 4 runs (106 atoms): 19 to 82 s each on one H200.", "HSE06 search for a lower electronic state in our DFT code, 3 runs (106 atoms): 48 to 72 s each on one H200.", "HSE06 search for a lower electronic state in our DFT code, 2 runs (106 atoms): 1,696 to 1,845 s each on 32 vCPUs (Intel Xeon)."]}